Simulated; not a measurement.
{"formula": "KLaSiTe4", "space_group": "P2_1", "property": "electric field gradients and quadrupole couplings", "method": {"name": "r²SCAN+rVV10", "program": "dft", "known_error": "In our tests on 74 crystals, 83 quadrupole couplings of various elements lay typically 10% from the measured ones, and within 25% four times in five, though small ones can be far off."}, "notes": ["The gradients are for atoms at rest. Vzz is the tensor's principal value of largest size. A coupling is the size of eQVzz/h, for the isotope's tabulated quadrupole moment Q (Stone, IAEA, INDC(NDS)-0833, 2021). A site's number counts its element's sites in the structure's order.", "Spin–orbit coupling is left out, which can move the gradients at and beside Te. In our tests it moved some heavy elements' by next to nothing, and Bi's in Bi₂Se₃ by over half.", "The remaining notes are on the crystal's structure and ground state.", "The gap in r²SCAN+rVV10 is typically 20 to 30% too narrow, by our tests.", "With spin–orbit coupling a gap in r²SCAN+rVV10 is usually too narrow, so it needn't be nearer the real one than the gap without."], "structure": {"cell": {"a": 7.313, "b": 7.621, "c": 9.412, "beta": 107.9}, "sites": [["K", "2a", 0.2486, 0, 0.0608], ["La", "2a", 0.2305, -0.0014, 0.5545], ["Si", "2a", 0.217, 0.4621, 0.3151], ["Te", "2a", 0.0161, 0.7363, 0.275], ["Te", "2a", 0.0346, 0.7242, 0.741], ["Te", "2a", 0.4129, 0.456, 0.1413], ["Te", "2a", 0.4169, 0.4105, 0.5812]], "relaxed_in": "r²SCAN+rVV10", "starting_structure": "a guess, made by putting other elements into another crystal's structure, and relaxing or resizing it with learned potentials"}, "values": {"sites": {"K": {"Vzz_1e21_V_per_m2": 0.79, "asymmetry": 0.33, "isotope": "39K", "quadrupole_coupling_size_MHz": 1.15, "highest_NQR_line_MHz": 0.585}, "La": {"Vzz_1e21_V_per_m2": -5.59, "asymmetry": 0.27, "Vzz_axis": "at 36° to its shortest bond (to Te)", "isotope": "139La", "quadrupole_coupling_size_MHz": 27.9, "highest_NQR_line_MHz": 5.93}, "Si": {"Vzz_1e21_V_per_m2": -0.52, "asymmetry": 0.77}, "Te1": {"Vzz_1e21_V_per_m2": 42.6, "asymmetry": 0.05}, "Te2": {"Vzz_1e21_V_per_m2": 41.3, "asymmetry": 0.11}, "Te3": {"Vzz_1e21_V_per_m2": 47.0, "asymmetry": 0.15}, "Te4": {"Vzz_1e21_V_per_m2": 41.1, "asymmetry": 0.18}}}, "ground_state": {"method": "r²SCAN+rVV10", "program": "dft", "energy_above_hull_meV_per_atom": 0, "magnetic_order": "none"}, "run_times": {"this_property": ["r²SCAN+rVV10 single point with electric field gradients (14 atoms, 72 k-points): 22 s on 16 vCPUs (Intel Xeon)."]}}